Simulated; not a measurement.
{"formula": "Sr2InBiP", "space_group": "P2_1/m", "property": "relaxed structure and formation energy", "method": {"name": "r²SCAN+rVV10", "program": "dft"}, "notes": ["The values with spin–orbit coupling rest on a further run, with no atom moved. All the others leave it out.", "The hull is built from a list of measured and predicted phases of these elements, in the same method. Most of those were relaxed by a learned potential and then loosely by DFT, which in a few left the potential's cell as it was.", "Without spin–orbit coupling, which lowers free atoms of Tl, Pb, Bi and Po, the cohesive energy is too high.", "The states at the Fermi level are averaged over about 0.1 eV.", "A label such as Sr1 counts that element's sites, in the structure's order.", "Our list of phases has no other structure of this formula, so none was compared."], "structure": {"cell": {"a": 7.984, "b": 4.477, "c": 9.778, "beta": 107.17}, "sites": [["Sr", "2e", 0.1958, 0.25, 0.4654], ["Sr", "2e", 0.207, 0.25, 0.8904], ["In", "2e", 0.4967, 0.25, 0.3001], ["Bi", "2e", 0.7413, 0.25, 0.8237], ["P", "2e", 0.8165, 0.25, 0.3198]], "relaxed_in": "r²SCAN+rVV10", "before_relaxation": {"source": "a calculated one from the Alexandria database", "space_group": "P2_1/m", "cell": {"a": 8.135, "b": 4.524, "c": 9.818, "beta": 107.43}, "sites": [["Sr", "2e", 0.1908, 0.25, 0.4636], ["Sr", "2e", 0.2057, 0.25, 0.8891], ["In", "2e", 0.4966, 0.25, 0.3041], ["Bi", "2e", 0.7446, 0.25, 0.8224], ["P", "2e", 0.8141, 0.25, 0.3201]]}}, "values": {"formation_energy_eV_per_atom": -0.881, "energy_above_hull_meV_per_atom": 110, "cohesive_energy_eV_per_atom": 3.41, "band_gap_eV": 0.0, "states_at_fermi_level_per_eV_per_atom": 0.41, "unenhanced_sommerfeld_coefficient_mJ_per_K2_per_mol_of_atoms": 0.97, "density_g_per_cm3": 5.27, "volume_Å3_per_atom": 33.39, "magnetic_order": "none", "formation_energy_with_spin_orbit_eV_per_atom": -0.879, "band_gap_with_spin_orbit_eV": 0.0, "states_at_fermi_level_with_spin_orbit_per_eV_per_atom": 0.4, "dimensions_of_bonding": 3, "is_polar": false, "nearest_neighbours_Å": {"In–P": 2.5, "Sr–P": 2.94, "In–Bi": 2.95}, "neighbours": {"Sr1": "3 P (1 at 2.94 and 2 at 3.09 Å), 3 In (1 at 3.27 and 2 at 3.60 Å) and 2 Bi at 3.75 Å", "Sr2": "2 P at 3.01 Å (96° apart) and 3 Bi (2 at 3.51 and 1 at 3.58 Å)", "In": "1 P at 2.50 Å and 2 Bi at 2.95 Å", "Bi": "2 In at 2.95 Å (99° apart) and 5 Sr (2 at 3.51, 1 at 3.58 and 2 at 3.75 Å) [1 more Sr at 4.50 Å]", "P": "1 In at 2.50 Å and 5 Sr (1 at 2.94, 2 at 3.01 and 2 at 3.09 Å) [PInSr₅ octahedron, angles 79 to 100°]"}, "lowest_mixture_of_other_formulas": [{"formula": "Sr11InBi9", "space_group": "Iba2", "share_of_atoms": 0.467, "formation_energy_eV_per_atom": -1.091, "structure_is_by_analogy": true}, {"formula": "SrIn2P2", "space_group": "P6_3/mmc", "share_of_atoms": 0.3, "formation_energy_eV_per_atom": -0.781, "structure_is_from": "the Materials Project"}, {"formula": "Sr3InP3", "space_group": "Pnma", "share_of_atoms": 0.187, "formation_energy_eV_per_atom": -1.168, "structure_is_from": "the Materials Project"}, {"formula": "SrIn2", "space_group": "P6_3/mmc", "share_of_atoms": 0.047, "formation_energy_eV_per_atom": -0.626, "structure_is_from": "the Materials Project"}], "energy_above_that_mixture_meV_per_atom": 110}, "notes_on_the_results": {"notes": ["DFT reaches this structure both by itself and after a learned potential has taken the relaxation's first steps. No distortion of lower symmetry was looked for, except any that an order of spins or orbitals brings, so the crystal may be unstable against one.", "Through its 3 P, Sr1 shares edges with 3 Sr, and corners with 6 Sr (Sr–P–Sr 93 to 175°). Through its 2 P, Sr2 shares an edge with 1 Sr, and corners with 6 Sr (Sr–P–Sr 96 to 175°). That count leaves out In and Bi.", "The formation energy is relative to fcc Sr (ferromagnetic in r²SCAN+rVV10, unlike the real metal; the moments lower that metal by about 8 meV per Sr atom), fcc In, rhombohedral Bi and black P (measured enthalpies usually start from red P or else from white P, which lies higher).", "No moments survive from a start with parallel spins."], "on_the_method": {"known_error": "On compounds with a large volume per atom in our tests, it missed measured formation enthalpies by 0.06 eV per atom and volumes by 1.7% on average. Its competing phases and elements may have used any of our builds. Put on one zero, their energies agreed within 0.13 meV per atom in nine of ten, but about one magnetic run in fifty ended in another state."}}, "run_times": {"relaxation_and_ground_state": ["The learned potential PET-MAD, first guess at the structure, which DFT may not use (10 atoms): 21 s on 4 vCPUs (Intel Xeon).", "r²SCAN+rVV10 single point, 3 runs (10 atoms): from 12 s (96 k-points, light settings) to 26 s (32 k-points, spin-polarised) on 4 vCPUs (Intel Xeon), summing to 57 s.", "r²SCAN+rVV10 single point, 2 runs (10 atoms): 10 s (96 k-points, spin-polarised, light settings) and 13 s (280 k-points) on 16 vCPUs.", "r²SCAN+rVV10 relaxation, 2 runs (10 atoms): 12 s (48 k-points, 6 steps) and 25 s (120 k-points, 8 steps) on 16 vCPUs (AMD EPYC).", "r²SCAN+rVV10 single point with band energies (10 atoms, 144 k-points, bands at 213 k-points): 15 s on 16 vCPUs (AMD EPYC).", "r²SCAN+rVV10 single point with density of states (10 atoms, 70 k-points, 560-point k-mesh for the density of states): 12 s on 16 vCPUs (AMD EPYC).", "r²SCAN+rVV10+SOC single point with density of states (10 atoms, 70 k-points, 560-point k-mesh for the density of states): 42 s on 16 vCPUs (AMD EPYC).", "Together these used 40 vCPU-minutes."]}}